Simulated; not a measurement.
{"material": "amorphous AlYO₃ on 4H-SiC", "family": "amorphous insulators on GaN and silicon carbide", "design": {"channel": "4H-SiC", "host": "Y", "guest": "Al", "share": 0.5, "nitrogen": 0}, "what": "one periodic stack of amorphous AlYO₃ and 4H-SiC(0001), with two interfaces", "formula": "Al20Y20C120H24O72Si120", "method": "Quenched from the melt with the learned potential PET-MAD, and partly relaxed in r²SCAN with the channel's inner planes held. The barriers use this stack's line-up, HSE06 edges for the channel, and dielectric-dependent PBE0 edges for the vibrating glass. The channel is two mirrored halves, whose backs are capped with hydrogen and face each other across a gap.", "check_against_measurements": {"summary": "Barriers for holes were compared with 18 photoemission values from three groups, mostly of simple oxides on GaN. A change of insulator within one group's values was 0.63 eV off, against 1.03 eV for predicting no change, but among the metal oxides alone it was hardly better than predicting no change. Barriers for electrons failed the same check (1.6 eV off, no better than no change), and oxynitrides, the interface's own dipole and the other properties are unchecked.", "properties": {"barrier for holes": {"bar": "missed, with an error in a change of 0.63 eV, where 0.5 was allowed and predicting no change gives 1.03", "least_change_taken_as_resolved": "0.65 eV"}}, "failed": {"barrier for electrons": "an error in a change of 1.63 eV, against a bar of 0.50 and 1.60 for predicting no change"}}, "known_limit": "Against 12 measured cases on GaN and SiC, ten of this method's conduction edges were within about 0.8 eV, as often high as low. MgO's was about 3 eV too low, and that of an oxide of Al and Ti 1.5 eV too high. So a change in the barrier for electrons between insulators was no better than predicting none.", "caveats": ["By our own rule, a cell is partly crystallised if its cations' strongest Bragg peak is over half a perfect crystal's. Glassy ones have 0.15 to 0.4 of it, and some lie between.", "The hybrid's gaps of these glasses can miss those of real films by about 2 eV either way. Silica's is 9.9 eV against a measured 8.9 (Afanas'ev and Stesmans, 2000), and MgO's barriers on GaN are 2.3 eV for holes and 0.1 for electrons, against a measured 1.2 and 2.8 (Supardan and colleagues, 2019)."], "against_photoemission": "This very pair wasn't compared. In the check's Al₂O₃ on 4H-SiC, the insulator's conduction edge over the channel's valence edge is 0.82 eV below one group's measured value, and the barrier for holes is 0.71 eV above one group's measured value. In the check's Al₂Hf₂O₇ on 4H-SiC, the insulator's conduction edge over the channel's valence edge is 0.24 eV below one group's measured value, and the barrier for holes is 1.01 eV above one group's measured value. This design may miss by another amount.", "quench_ps": 13.8, "partly_crystallised": false, "strongest_bragg_peak_of_the_cations": 0.224, "barriers_ev": {"electrons": 0.652, "holes": 2.629}, "r2scan_gap_at_one_k_point_ev": 2.973, "largest_force_left_ev_angstrom": 0.068, "structure_from_learned_potential": {"lattice_angstrom": [[9.228, 5.328, 0.0], [-9.228, 5.328, 0.0], [0.0, 0.0, 44.591]], "sites_fractional": [["Si", 0.9994, 0.5042, 0.6141], ["Si", 0.1691, 0.838, 0.6132], ["Si", 0.004, 0.0045, 0.6143], ["Si", 0.1662, 0.3394, 0.6146], ["Si", 0.3342, 0.6715, 0.6135], ["Si", 0.3298, 0.1683, 0.6145], ["Si", 0.5009, 0.503, 0.6146], ["Si", 0.6635, 0.8353, 0.6147], ["Si", 0.4998, 0.0028, 0.6138], ["Si", 0.6718, 0.3378, 0.6146], ["Si", 0.8356, 0.6742, 0.6157], ["Si", 0.8365, 0.1702, 0.6166], ["C", 0.1677, 0.6693, 0.6001], ["C", 0.3349, 0.0056, 0.5998], ["C", 0.1665, 0.1718, 0.6004], ["C", 0.3346, 0.5039, 0.6008], ["C", 0.4999, 0.8363, 0.5995], ["C", 0.5, 0.3352, 0.6015], ["C", 0.6668, 0.6697, 0.6009], ["C", 0.8338, 0.002, 0.6021], ["C", 0.67, 0.1687, 0.6013], ["C", 0.8345, 0.5068, 0.6006], ["C", 0.0017, 0.8376, 0.6002], ["C", 0.9985, 0.3357, 0.6006], ["Si", 0.1669, 0.6669, 0.5578], ["Si", 0.3337, 0.0012, 0.5578], ["Si", 0.1665, 0.1673, 0.558], ["Si", 0.3335, 0.5007, 0.5581], ["Si", 0.4999, 0.8336, 0.5577], ["Si", 0.4999, 0.3336, 0.5585], ["Si", 0.6667, 0.667, 0.5583], ["Si", 0.8332, 0.0004, 0.5587], ["Si", 0.6677, 0.167, 0.5585], ["Si", 0.8335, 0.5015, 0.5583], ["Si", 1.0, 0.8338, 0.558], ["Si", 0.9991, 0.3331, 0.5583], ["C", 0.1667, 0.5, 0.5441], ["C", 0.3333, 0.8333, 0.5441], ["C", 0.1667, 1.0, 0.5441], ["C", 0.3333, 0.3333, 0.5441], ["C", 0.5, 0.6667, 0.5441], ["C", 0.5, 0.1667, 0.5441], ["C", 0.6667, 0.5, 0.5441], ["C", 0.8333, 0.8333, 0.5441], ["C", 0.6667, 1.0, 0.5441], ["C", 0.8333, 0.3333, 0.5441], ["C", 0.0, 0.6667, 0.5441], ["C", 0.0, 0.1667, 0.5441], ["Si", 0.1667, 0.5, 0.5016], ["Si", 0.3333, 0.8333, 0.5016], ["Si", 0.1667, 1.0, 0.5016], ["Si", 0.3333, 0.3333, 0.5016], ["Si", 0.5, 0.6667, 0.5016], ["Si", 0.5, 0.1667, 0.5016], ["Si", 0.6667, 0.5, 0.5016], ["Si", 0.8333, 0.8333, 0.5016], ["Si", 0.6667, 1.0, 0.5016], ["Si", 0.8333, 0.3333, 0.5016], ["Si", 0.0, 0.6667, 0.5016], ["Si", 0.0, 0.1667, 0.5016], ["C", 0.1667, 0.6667, 0.4875], ["C", 0.3333, 0.0, 0.4875], ["C", 0.1667, 0.1667, 0.4875], ["C", 0.3333, 0.5, 0.4875], ["C", 0.5, 0.8333, 0.4875], ["C", 0.5, 0.3333, 0.4875], ["C", 0.6667, 0.6667, 0.4875], ["C", 0.8333, 0.0, 0.4875], ["C", 0.6667, 0.1667, 0.4875], ["C", 0.8333, 0.5, 0.4875], ["C", 0.0, 0.8333, 0.4875], ["C", 0.0, 0.3333, 0.4875], ["Si", 0.1667, 0.6667, 0.4452], ["Si", 0.3333, 0.0, 0.4452], ["Si", 0.1667, 0.1667, 0.4452], ["Si", 0.3333, 0.5, 0.4452], ["Si", 0.5, 0.8333, 0.4452], ["Si", 0.5, 0.3333, 0.4452], ["Si", 0.6667, 0.6667, 0.4452], ["Si", 0.8333, 0.0, 0.4452], ["Si", 0.6667, 0.1667, 0.4452], ["Si", 0.8333, 0.5, 0.4452], ["Si", 0.0, 0.8333, 0.4452], ["Si", 0.0, 0.3333, 0.4452], ["C", 1.0, 0.5, 0.4312], ["C", 0.1667, 0.8333, 0.4312], ["C", 0.0, 0.0, 0.4312], ["C", 0.1667, 0.3333, 0.4312], ["C", 0.3333, 0.6667, 0.4312], ["C", 0.3333, 0.1667, 0.4312], ["C", 0.5, 0.5, 0.4312], ["C", 0.6667, 0.8333, 0.4312], ["C", 0.5, 1.0, 0.4312], ["C", 0.6667, 0.3333, 0.4312], ["C", 0.8333, 0.6667, 0.4312], ["C", 0.8333, 0.1667, 0.4312], ["Si", 1.0, 0.5, 0.3887], ["Si", 0.1667, 0.8333, 0.3887], ["Si", 0.0, 0.0, 0.3887], ["Si", 0.1667, 0.3333, 0.3887], ["Si", 0.3333, 0.6667, 0.3887], ["Si", 0.3333, 0.1667, 0.3887], ["Si", 0.5, 0.5, 0.3887], ["Si", 0.6667, 0.8333, 0.3887], ["Si", 0.5, 1.0, 0.3887], ["Si", 0.6667, 0.3333, 0.3887], ["Si", 0.8333, 0.6667, 0.3887], ["Si", 0.8333, 0.1667, 0.3887], ["C", 0.1667, 0.6667, 0.3746], ["C", 0.3333, 0.0, 0.3746], ["C", 0.1667, 0.1667, 0.3746], ["C", 0.3333, 0.5, 0.3746], ["C", 0.5, 0.8333, 0.3746], ["C", 0.5, 0.3333, 0.3746], ["C", 0.6667, 0.6667, 0.3746], ["C", 0.8333, 0.0, 0.3746], ["C", 0.6667, 0.1667, 0.3746], ["C", 0.8333, 0.5, 0.3746], ["C", 0.0, 0.8333, 0.3746], ["C", 0.0, 0.3333, 0.3746], ["H", 0.1667, 0.6667, 0.3506], ["H", 0.3333, 0.0, 0.3506], ["H", 0.1667, 0.1667, 0.3506], ["H", 0.3333, 0.5, 0.3506], ["H", 0.5, 0.8333, 0.3506], ["H", 0.5, 0.3333, 0.3506], ["H", 0.6667, 0.6667, 0.3506], ["H", 0.8333, 0.0, 0.3506], ["H", 0.6667, 0.1667, 0.3506], ["H", 0.8333, 0.5, 0.3506], ["H", 0.0, 0.8333, 0.3506], ["H", 0.0, 0.3333, 0.3506], ["Si", 0.0004, 0.5032, 0.9976], ["Si", 0.1653, 0.8364, 0.9984], ["Si", 0.9986, 1.0, 0.0001], ["Si", 0.1659, 0.3346, 0.002], ["Si", 0.3373, 0.6739, 0.0002], ["Si", 0.3338, 0.1698, 0.9994], ["Si", 0.4948, 0.5028, 0.9993], ["Si", 0.6689, 0.8361, 0.0003], ["Si", 0.5003, 0.9996, 0.0008], ["Si", 0.6649, 0.3306, 0.0019], ["Si", 0.827, 0.6614, 0.9991], ["Si", 0.8311, 0.1706, 0.9985], ["C", 0.1668, 0.669, 0.0127], ["C", 0.3334, 0.0022, 0.0131], ["C", 0.1668, 0.1674, 0.0149], ["C", 0.3318, 0.5037, 0.0142], ["C", 0.5014, 0.8355, 0.015], ["C", 0.4992, 0.3373, 0.0136], ["C", 0.6638, 0.6659, 0.0136], ["C", 0.8341, 0.0047, 0.0135], ["C", 0.6656, 0.1654, 0.015], ["C", 0.8336, 0.4991, 0.0138], ["C", 0.9957, 0.8307, 0.0133], ["C", 0.9984, 0.3361, 0.0131], ["Si", 0.1663, 0.6669, 0.0558], ["Si", 0.333, 0.0003, 0.056], ["Si", 0.1667, 0.1664, 0.0567], ["Si", 0.3334, 0.501, 0.0567], ["Si", 0.5001, 0.8337, 0.0568], ["Si", 0.4996, 0.3343, 0.0563], ["Si", 0.6663, 0.6663, 0.0562], ["Si", 0.8336, 0.0013, 0.0561], ["Si", 0.6667, 0.166, 0.0568], ["Si", 0.8341, 0.5002, 0.0562], ["Si", 0.9991, 0.8326, 0.0559], ["Si", 0.9992, 0.3338, 0.0561], ["C", 0.1667, 0.5, 0.0705], ["C", 0.3333, 0.8333, 0.0705], ["C", 0.1667, 1.0, 0.0705], ["C", 0.3333, 0.3333, 0.0705], ["C", 0.5, 0.6667, 0.0705], ["C", 0.5, 0.1667, 0.0705], ["C", 0.6667, 0.5, 0.0705], ["C", 0.8333, 0.8333, 0.0705], ["C", 0.6667, 1.0, 0.0705], ["C", 0.8333, 0.3333, 0.0705], ["C", 0.0, 0.6667, 0.0705], ["C", 0.0, 0.1667, 0.0705], ["Si", 0.1667, 0.5, 0.1129], ["Si", 0.3333, 0.8333, 0.1129], ["Si", 0.1667, 1.0, 0.1129], ["Si", 0.3333, 0.3333, 0.1129], ["Si", 0.5, 0.6667, 0.1129], ["Si", 0.5, 0.1667, 0.1129], ["Si", 0.6667, 0.5, 0.1129], ["Si", 0.8333, 0.8333, 0.1129], ["Si", 0.6667, 1.0, 0.1129], ["Si", 0.8333, 0.3333, 0.1129], ["Si", 0.0, 0.6667, 0.1129], ["Si", 0.0, 0.1667, 0.1129], ["C", 0.1667, 0.6667, 0.1271], ["C", 0.3333, 0.0, 0.1271], ["C", 0.1667, 0.1667, 0.1271], ["C", 0.3333, 0.5, 0.1271], ["C", 0.5, 0.8333, 0.1271], ["C", 0.5, 0.3333, 0.1271], ["C", 0.6667, 0.6667, 0.1271], ["C", 0.8333, 0.0, 0.1271], ["C", 0.6667, 0.1667, 0.1271], ["C", 0.8333, 0.5, 0.1271], ["C", 0.0, 0.8333, 0.1271], ["C", 0.0, 0.3333, 0.1271], ["Si", 0.1667, 0.6667, 0.1694], ["Si", 0.3333, 0.0, 0.1694], ["Si", 0.1667, 0.1667, 0.1694], ["Si", 0.3333, 0.5, 0.1694], ["Si", 0.5, 0.8333, 0.1694], ["Si", 0.5, 0.3333, 0.1694], ["Si", 0.6667, 0.6667, 0.1694], ["Si", 0.8333, 0.0, 0.1694], ["Si", 0.6667, 0.1667, 0.1694], ["Si", 0.8333, 0.5, 0.1694], ["Si", 0.0, 0.8333, 0.1694], ["Si", 0.0, 0.3333, 0.1694], ["C", 1.0, 0.5, 0.1834], ["C", 0.1667, 0.8333, 0.1834], ["C", 0.0, 0.0, 0.1834], ["C", 0.1667, 0.3333, 0.1834], ["C", 0.3333, 0.6667, 0.1834], ["C", 0.3333, 0.1667, 0.1834], ["C", 0.5, 0.5, 0.1834], ["C", 0.6667, 0.8333, 0.1834], ["C", 0.5, 1.0, 0.1834], ["C", 0.6667, 0.3333, 0.1834], ["C", 0.8333, 0.6667, 0.1834], ["C", 0.8333, 0.1667, 0.1834], ["Si", 1.0, 0.5, 0.2259], ["Si", 0.1667, 0.8333, 0.2259], ["Si", 0.0, 0.0, 0.2259], ["Si", 0.1667, 0.3333, 0.2259], ["Si", 0.3333, 0.6667, 0.2259], ["Si", 0.3333, 0.1667, 0.2259], ["Si", 0.5, 0.5, 0.2259], ["Si", 0.6667, 0.8333, 0.2259], ["Si", 0.5, 1.0, 0.2259], ["Si", 0.6667, 0.3333, 0.2259], ["Si", 0.8333, 0.6667, 0.2259], ["Si", 0.8333, 0.1667, 0.2259], ["C", 0.1667, 0.6667, 0.24], ["C", 0.3333, 0.0, 0.24], ["C", 0.1667, 0.1667, 0.24], ["C", 0.3333, 0.5, 0.24], ["C", 0.5, 0.8333, 0.24], ["C", 0.5, 0.3333, 0.24], ["C", 0.6667, 0.6667, 0.24], ["C", 0.8333, 0.0, 0.24], ["C", 0.6667, 0.1667, 0.24], ["C", 0.8333, 0.5, 0.24], ["C", 0.0, 0.8333, 0.24], ["C", 0.0, 0.3333, 0.24], ["H", 0.1667, 0.6667, 0.264], ["H", 0.3333, 0.0, 0.264], ["H", 0.1667, 0.1667, 0.264], ["H", 0.3333, 0.5, 0.264], ["H", 0.5, 0.8333, 0.264], ["H", 0.5, 0.3333, 0.264], ["H", 0.6667, 0.6667, 0.264], ["H", 0.8333, 0.0, 0.264], ["H", 0.6667, 0.1667, 0.264], ["H", 0.8333, 0.5, 0.264], ["H", 0.0, 0.8333, 0.264], ["H", 0.0, 0.3333, 0.264], ["O", 0.1696, 0.6928, 0.6979], ["Al", 0.65, 0.1605, 0.9424], ["O", 0.4989, 0.7039, 0.914], ["O", 0.6795, 0.339, 0.6504], ["O", 0.9059, 0.1873, 0.7504], ["Y", 0.4319, 0.0584, 0.7396], ["O", 0.5647, 0.8452, 0.8648], ["O", 0.16, 0.8347, 0.9622], ["O", 0.6441, 0.8252, 0.6517], ["Y", 0.3157, 0.6543, 0.873], ["O", 0.6314, 0.2613, 0.9115], ["O", 0.2357, 0.8449, 0.748], ["Y", 0.6457, 0.0319, 0.6895], ["O", 0.4927, 0.6687, 0.7066], ["Al", 0.9737, 0.2586, 0.8527], ["O", 0.657, 0.4493, 0.8462], ["O", 0.909, 0.3595, 0.8268], ["Al", 0.5152, 0.9366, 0.8379], ["Al", 0.373, 0.5612, 0.9383], ["O", 0.208, 0.468, 0.7398], ["O", 0.1708, 0.1494, 0.7633], ["O", 0.8057, 0.871, 0.7027], ["Y", 0.8819, 0.7481, 0.7968], ["O", 0.0424, 0.9588, 0.8273], ["Al", 0.0012, 0.5479, 0.6868], ["O", 0.6135, 0.9733, 0.8053], ["O", 0.9072, 0.6046, 0.7114], ["Y", 0.5008, 0.2281, 0.8704], ["O", 0.718, 0.5554, 0.7729], ["Y", 0.1914, 0.1919, 0.8113], ["O", 0.9402, 0.1363, 0.8167], ["O", 0.264, 0.0959, 0.88], ["Al", 0.6829, 0.0176, 0.8812], ["O", 0.947, 0.3542, 0.8836], ["Al", 0.8876, 0.9756, 0.8385], ["O", 0.3295, 0.1663, 0.7093], ["O", 0.1569, 0.2881, 0.8553], ["Y", 0.6844, 0.6829, 0.7331], ["O", 0.9635, 0.8101, 0.7518], ["O", 0.6111, 0.1037, 0.8574], ["O", 0.1816, 0.8425, 0.6492], ["Al", 0.0215, 0.3692, 0.7408], ["O", 0.8487, 0.1687, 0.6548], ["Al", 0.0171, 0.2716, 0.676], ["O", 0.6138, 0.2408, 0.7733], ["Y", 0.0184, 0.3382, 0.9287], ["O", 0.9894, 0.6452, 0.822], ["Y", 0.3401, 0.7151, 0.7338], ["Y", 0.6193, 0.4457, 0.9329], ["Al", 0.5464, 0.8533, 0.9419], ["O", 0.784, 0.5936, 0.9001], ["O", 0.4763, 0.5025, 0.9616], ["O", 0.6691, 0.8378, 0.9644], ["Y", 0.7452, 0.4101, 0.7389], ["O", 0.8101, 0.6352, 0.9626], ["O", 0.8595, 0.0683, 0.8692], ["Al", 0.3092, 0.8237, 0.67], ["O", 0.0129, 0.0133, 0.9638], ["O", 0.0882, 0.1854, 0.7001], ["Y", 0.6164, 0.6333, 0.8694], ["O", 0.3656, 0.691, 0.9631], ["O", 0.9495, 0.4455, 0.7676], ["O", 0.326, 0.1793, 0.9627], ["O", 0.1224, 0.2024, 0.915], ["O", 0.8427, 0.6976, 0.6521], ["Al", 0.6057, 0.8683, 0.7749], ["Al", 0.2466, 0.2556, 0.8859], ["O", 0.3857, 0.1856, 0.8244], ["Y", 0.3134, 0.3387, 0.738], ["O", 0.1609, 0.3449, 0.6509], ["O", 0.1966, 0.5442, 0.8097], ["O", 0.1707, 0.33, 0.9649], ["O", 0.5156, 0.9967, 0.9635], ["O", 0.0157, 0.007, 0.6517], ["Al", 0.3639, 0.5588, 0.8038], ["O", 0.7633, 0.8612, 0.7692], ["Al", 0.0264, 0.5168, 0.8044], ["O", 0.4178, 0.9097, 0.701], ["Al", 0.0743, 0.782, 0.7255], ["O", 0.4593, 0.692, 0.7758], ["O", 0.4888, 0.9869, 0.6502], ["Al", 0.18, 0.0941, 0.6818], ["O", 0.6434, 0.013, 0.9184], ["Y", 0.1666, 0.8887, 0.8557], ["O", 0.0025, 0.5073, 0.9599], ["O", 0.4377, 0.3885, 0.8941], ["Al", 0.9121, 0.85, 0.6752], ["Al", 0.1645, 0.1648, 0.9499], ["O", 0.3168, 0.1681, 0.6517], ["O", 0.498, 0.5112, 0.6523], ["Y", 0.5172, 0.3176, 0.6798], ["Y", 0.9669, 0.017, 0.7396], ["O", 0.5599, 0.445, 0.722], ["O", 0.3307, 0.8419, 0.8431], ["O", 0.9991, 0.5042, 0.65], ["O", 0.0744, 0.9132, 0.6985], ["Y", 0.9985, 0.6893, 0.9334], ["O", 0.3736, 0.4079, 0.7884], ["O", 0.8221, 0.1895, 0.9614], ["O", 0.7691, 0.7882, 0.8366], ["O", 0.3482, 0.6852, 0.6516], ["Y", 0.7906, 0.1911, 0.7908], ["Y", 0.8793, 0.5064, 0.8652], ["O", 0.5726, 0.9507, 0.7445], ["O", 0.0889, 0.698, 0.886], ["O", 0.6239, 0.2126, 0.7089], ["O", 0.9724, 0.3775, 0.7024], ["Y", 0.5577, 0.3763, 0.8023], ["Al", 0.4971, 0.6653, 0.6679], ["O", 0.6529, 0.3082, 0.9656], ["O", 0.2303, 0.5057, 0.9125], ["O", 0.428, 0.5799, 0.8412]]}, "structure_after_r2scan": {"lattice_angstrom": [[9.228, 5.328, 0.0], [-9.228, 5.328, 0.0], [0.0, 0.0, 44.591]], "sites_fractional": [["Si", 0.9993, 0.5008, 0.6141], ["Si", 0.1694, 0.8345, 0.6135], ["Si", 0.0032, 0.9997, 0.6146], ["Si", 0.1661, 0.3358, 0.6146], ["Si", 0.3342, 0.6677, 0.6132], ["Si", 0.3292, 0.1646, 0.6145], ["Si", 0.5008, 0.4987, 0.6145], ["Si", 0.6632, 0.8316, 0.6148], ["Si", 0.4998, 0.9998, 0.614], ["Si", 0.6721, 0.3345, 0.6147], ["Si", 0.8352, 0.6696, 0.6155], ["Si", 0.8369, 0.1667, 0.6165], ["C", 0.1676, 0.6663, 0.6001], ["C", 0.3347, 0.0024, 0.5999], ["C", 0.1657, 0.1681, 0.6006], ["C", 0.3345, 0.5005, 0.6008], ["C", 0.5, 0.8337, 0.5996], ["C", 0.5, 0.3317, 0.6016], ["C", 0.6668, 0.6666, 0.601], ["C", 0.8337, 0.9985, 0.6022], ["C", 0.6701, 0.1658, 0.6014], ["C", 0.8344, 0.5033, 0.6005], ["C", 0.0019, 0.8341, 0.6004], ["C", 0.9988, 0.3329, 0.6007], ["Si", 0.1668, 0.6664, 0.5579], ["Si", 0.3337, 0.0007, 0.5579], ["Si", 0.1662, 0.1666, 0.5582], ["Si", 0.3334, 0.5, 0.5581], ["Si", 0.5, 0.8333, 0.5578], ["Si", 0.4999, 0.3329, 0.5585], ["Si", 0.6667, 0.6665, 0.5584], ["Si", 0.8332, 0.9997, 0.5587], ["Si", 0.6678, 0.1664, 0.5586], ["Si", 0.8335, 0.5009, 0.5583], ["Si", 0.0002, 0.8332, 0.5582], ["Si", 0.9991, 0.3327, 0.5583], ["C", 0.1667, 0.5, 0.5441], ["C", 0.3333, 0.8333, 0.5441], ["C", 0.1667, 1.0, 0.5441], ["C", 0.3333, 0.3333, 0.5441], ["C", 0.5, 0.6667, 0.5441], ["C", 0.5, 0.1667, 0.5441], ["C", 0.6667, 0.5, 0.5441], ["C", 0.8333, 0.8333, 0.5441], ["C", 0.6667, 1.0, 0.5441], ["C", 0.8333, 0.3333, 0.5441], ["C", 0.0, 0.6667, 0.5441], ["C", 0.0, 0.1667, 0.5441], ["Si", 0.1667, 0.5, 0.5016], ["Si", 0.3333, 0.8333, 0.5016], ["Si", 0.1667, 1.0, 0.5016], ["Si", 0.3333, 0.3333, 0.5016], ["Si", 0.5, 0.6667, 0.5016], ["Si", 0.5, 0.1667, 0.5016], ["Si", 0.6667, 0.5, 0.5016], ["Si", 0.8333, 0.8333, 0.5016], ["Si", 0.6667, 1.0, 0.5016], ["Si", 0.8333, 0.3333, 0.5016], ["Si", 0.0, 0.6667, 0.5016], ["Si", 0.0, 0.1667, 0.5016], ["C", 0.1667, 0.6667, 0.4875], ["C", 0.3333, 0.0, 0.4875], ["C", 0.1667, 0.1667, 0.4875], ["C", 0.3333, 0.5, 0.4875], ["C", 0.5, 0.8333, 0.4875], ["C", 0.5, 0.3333, 0.4875], ["C", 0.6667, 0.6667, 0.4875], ["C", 0.8333, 0.0, 0.4875], ["C", 0.6667, 0.1667, 0.4875], ["C", 0.8333, 0.5, 0.4875], ["C", 0.0, 0.8333, 0.4875], ["C", 0.0, 0.3333, 0.4875], ["Si", 0.1667, 0.6667, 0.4452], ["Si", 0.3333, 0.0, 0.4452], ["Si", 0.1667, 0.1667, 0.4452], ["Si", 0.3333, 0.5, 0.4452], ["Si", 0.5, 0.8333, 0.4452], ["Si", 0.5, 0.3333, 0.4452], ["Si", 0.6667, 0.6667, 0.4452], ["Si", 0.8333, 0.0, 0.4452], ["Si", 0.6667, 0.1667, 0.4452], ["Si", 0.8333, 0.5, 0.4452], ["Si", 0.0, 0.8333, 0.4452], ["Si", 0.0, 0.3333, 0.4452], ["C", 1.0, 0.5, 0.4312], ["C", 0.1667, 0.8333, 0.4312], ["C", 0.0, 0.0, 0.4312], ["C", 0.1667, 0.3333, 0.4312], ["C", 0.3333, 0.6667, 0.4312], ["C", 0.3333, 0.1667, 0.4312], ["C", 0.5, 0.5, 0.4312], ["C", 0.6667, 0.8333, 0.4312], ["C", 0.5, 1.0, 0.4312], ["C", 0.6667, 0.3333, 0.4312], ["C", 0.8333, 0.6667, 0.4312], ["C", 0.8333, 0.1667, 0.4312], ["Si", 1.0, 0.5, 0.3887], ["Si", 0.1667, 0.8333, 0.3887], ["Si", 0.0, 0.0, 0.3887], ["Si", 0.1667, 0.3333, 0.3887], ["Si", 0.3333, 0.6667, 0.3887], ["Si", 0.3333, 0.1667, 0.3887], ["Si", 0.5, 0.5, 0.3887], ["Si", 0.6667, 0.8333, 0.3887], ["Si", 0.5, 1.0, 0.3887], ["Si", 0.6667, 0.3333, 0.3887], ["Si", 0.8333, 0.6667, 0.3887], ["Si", 0.8333, 0.1667, 0.3887], ["C", 0.1667, 0.6667, 0.3746], ["C", 0.3333, 0.0, 0.3746], ["C", 0.1667, 0.1667, 0.3746], ["C", 0.3333, 0.5, 0.3746], ["C", 0.5, 0.8333, 0.3746], ["C", 0.5, 0.3333, 0.3746], ["C", 0.6667, 0.6667, 0.3746], ["C", 0.8333, 0.0, 0.3746], ["C", 0.6667, 0.1667, 0.3746], ["C", 0.8333, 0.5, 0.3746], ["C", 0.0, 0.8333, 0.3746], ["C", 0.0, 0.3333, 0.3746], ["H", 0.1667, 0.6667, 0.3506], ["H", 0.3333, 0.0, 0.3506], ["H", 0.1667, 0.1667, 0.3506], ["H", 0.3333, 0.5, 0.3506], ["H", 0.5, 0.8333, 0.3506], ["H", 0.5, 0.3333, 0.3506], ["H", 0.6667, 0.6667, 0.3506], ["H", 0.8333, 0.0, 0.3506], ["H", 0.6667, 0.1667, 0.3506], ["H", 0.8333, 0.5, 0.3506], ["H", 0.0, 0.8333, 0.3506], ["H", 0.0, 0.3333, 0.3506], ["Si", 0.0001, 0.5002, 0.9979], ["Si", 0.1643, 0.8338, 0.9984], ["Si", 0.9981, 0.9981, 0.0002], ["Si", 0.1661, 0.3329, 0.0021], ["Si", 0.3366, 0.6719, 0.0006], ["Si", 0.3343, 0.1678, 0.9996], ["Si", 0.495, 0.5009, 0.9996], ["Si", 0.6686, 0.8341, 0.0005], ["Si", 0.4997, 0.9974, 0.0009], ["Si", 0.6649, 0.3282, 0.0018], ["Si", 0.8263, 0.6592, 0.9991], ["Si", 0.8307, 0.1677, 0.9989], ["C", 0.1664, 0.6672, 0.0128], ["C", 0.3328, 0.9999, 0.0131], ["C", 0.1669, 0.1659, 0.0149], ["C", 0.3316, 0.5019, 0.0143], ["C", 0.5011, 0.8338, 0.0151], ["C", 0.4997, 0.3356, 0.0136], ["C", 0.6638, 0.6644, 0.0137], ["C", 0.8338, 0.0025, 0.0137], ["C", 0.6652, 0.1634, 0.0151], ["C", 0.8333, 0.4971, 0.0137], ["C", 0.9953, 0.8292, 0.0132], ["C", 0.9985, 0.3336, 0.0132], ["Si", 0.1663, 0.6665, 0.0558], ["Si", 0.3329, 0.9998, 0.056], ["Si", 0.1667, 0.1661, 0.0567], ["Si", 0.3334, 0.5007, 0.0567], ["Si", 0.5001, 0.8335, 0.0568], ["Si", 0.4997, 0.334, 0.0563], ["Si", 0.6662, 0.6659, 0.0562], ["Si", 0.8335, 0.0008, 0.0562], ["Si", 0.6666, 0.1656, 0.0569], ["Si", 0.834, 0.4997, 0.0561], ["Si", 0.9988, 0.8321, 0.0558], ["Si", 0.9991, 0.3333, 0.0561], ["C", 0.1667, 0.5, 0.0705], ["C", 0.3333, 0.8333, 0.0705], ["C", 0.1667, 1.0, 0.0705], ["C", 0.3333, 0.3333, 0.0705], ["C", 0.5, 0.6667, 0.0705], ["C", 0.5, 0.1667, 0.0705], ["C", 0.6667, 0.5, 0.0705], ["C", 0.8333, 0.8333, 0.0705], ["C", 0.6667, 1.0, 0.0705], ["C", 0.8333, 0.3333, 0.0705], ["C", 0.0, 0.6667, 0.0705], ["C", 0.0, 0.1667, 0.0705], ["Si", 0.1667, 0.5, 0.1129], ["Si", 0.3333, 0.8333, 0.1129], ["Si", 0.1667, 1.0, 0.1129], ["Si", 0.3333, 0.3333, 0.1129], ["Si", 0.5, 0.6667, 0.1129], ["Si", 0.5, 0.1667, 0.1129], ["Si", 0.6667, 0.5, 0.1129], ["Si", 0.8333, 0.8333, 0.1129], ["Si", 0.6667, 1.0, 0.1129], ["Si", 0.8333, 0.3333, 0.1129], ["Si", 0.0, 0.6667, 0.1129], ["Si", 0.0, 0.1667, 0.1129], ["C", 0.1667, 0.6667, 0.1271], ["C", 0.3333, 0.0, 0.1271], ["C", 0.1667, 0.1667, 0.1271], ["C", 0.3333, 0.5, 0.1271], ["C", 0.5, 0.8333, 0.1271], ["C", 0.5, 0.3333, 0.1271], ["C", 0.6667, 0.6667, 0.1271], ["C", 0.8333, 0.0, 0.1271], ["C", 0.6667, 0.1667, 0.1271], ["C", 0.8333, 0.5, 0.1271], ["C", 0.0, 0.8333, 0.1271], ["C", 0.0, 0.3333, 0.1271], ["Si", 0.1667, 0.6667, 0.1694], ["Si", 0.3333, 0.0, 0.1694], ["Si", 0.1667, 0.1667, 0.1694], ["Si", 0.3333, 0.5, 0.1694], ["Si", 0.5, 0.8333, 0.1694], ["Si", 0.5, 0.3333, 0.1694], ["Si", 0.6667, 0.6667, 0.1694], ["Si", 0.8333, 0.0, 0.1694], ["Si", 0.6667, 0.1667, 0.1694], ["Si", 0.8333, 0.5, 0.1694], ["Si", 0.0, 0.8333, 0.1694], ["Si", 0.0, 0.3333, 0.1694], ["C", 1.0, 0.5, 0.1834], ["C", 0.1667, 0.8333, 0.1834], ["C", 0.0, 0.0, 0.1834], ["C", 0.1667, 0.3333, 0.1834], ["C", 0.3333, 0.6667, 0.1834], ["C", 0.3333, 0.1667, 0.1834], ["C", 0.5, 0.5, 0.1834], ["C", 0.6667, 0.8333, 0.1834], ["C", 0.5, 1.0, 0.1834], ["C", 0.6667, 0.3333, 0.1834], ["C", 0.8333, 0.6667, 0.1834], ["C", 0.8333, 0.1667, 0.1834], ["Si", 1.0, 0.5, 0.2259], ["Si", 0.1667, 0.8333, 0.2259], ["Si", 0.0, 0.0, 0.2259], ["Si", 0.1667, 0.3333, 0.2259], ["Si", 0.3333, 0.6667, 0.2259], ["Si", 0.3333, 0.1667, 0.2259], ["Si", 0.5, 0.5, 0.2259], ["Si", 0.6667, 0.8333, 0.2259], ["Si", 0.5, 1.0, 0.2259], ["Si", 0.6667, 0.3333, 0.2259], ["Si", 0.8333, 0.6667, 0.2259], ["Si", 0.8333, 0.1667, 0.2259], ["C", 0.1667, 0.6667, 0.24], ["C", 0.3333, 0.0, 0.24], ["C", 0.1667, 0.1667, 0.24], ["C", 0.3333, 0.5, 0.24], ["C", 0.5, 0.8333, 0.24], ["C", 0.5, 0.3333, 0.24], ["C", 0.6667, 0.6667, 0.24], ["C", 0.8333, 0.0, 0.24], ["C", 0.6667, 0.1667, 0.24], ["C", 0.8333, 0.5, 0.24], ["C", 0.0, 0.8333, 0.24], ["C", 0.0, 0.3333, 0.24], ["H", 0.1667, 0.6667, 0.264], ["H", 0.3333, 0.0, 0.264], ["H", 0.1667, 0.1667, 0.264], ["H", 0.3333, 0.5, 0.264], ["H", 0.5, 0.8333, 0.264], ["H", 0.5, 0.3333, 0.264], ["H", 0.6667, 0.6667, 0.264], ["H", 0.8333, 0.0, 0.264], ["H", 0.6667, 0.1667, 0.264], ["H", 0.8333, 0.5, 0.264], ["H", 0.0, 0.8333, 0.264], ["H", 0.0, 0.3333, 0.264], ["O", 0.171, 0.6821, 0.6979], ["Al", 0.6509, 0.1539, 0.9426], ["O", 0.4954, 0.6965, 0.9148], ["O", 0.6801, 0.3353, 0.6506], ["O", 0.9074, 0.1734, 0.7506], ["Y", 0.4338, 0.0434, 0.7394], ["O", 0.573, 0.835, 0.8648], ["O", 0.157, 0.8293, 0.9622], ["O", 0.6427, 0.8194, 0.652], ["Y", 0.3304, 0.6471, 0.8739], ["O", 0.6338, 0.2537, 0.9115], ["O", 0.2371, 0.8302, 0.748], ["Y", 0.6471, 0.0197, 0.6886], ["O", 0.4877, 0.6515, 0.7061], ["Al", 0.9749, 0.2412, 0.8529], ["O", 0.6575, 0.4302, 0.8462], ["O", 0.9198, 0.347, 0.8269], ["Al", 0.5195, 0.9263, 0.8385], ["Al", 0.3693, 0.5552, 0.9394], ["O", 0.208, 0.4534, 0.7406], ["O", 0.1713, 0.1317, 0.7637], ["O", 0.8019, 0.8533, 0.7036], ["Y", 0.885, 0.7324, 0.7966], ["O", 0.0435, 0.9429, 0.8276], ["Al", 0.0031, 0.5351, 0.687], ["O", 0.6095, 0.9582, 0.805], ["O", 0.9098, 0.5897, 0.7121], ["Y", 0.5004, 0.2112, 0.8707], ["O", 0.7163, 0.5411, 0.7731], ["Y", 0.1928, 0.1738, 0.8115], ["O", 0.938, 0.1174, 0.8171], ["O", 0.2623, 0.0811, 0.8799], ["Al", 0.6895, 0.0066, 0.8817], ["O", 0.9418, 0.3324, 0.8838], ["Al", 0.8879, 0.9575, 0.8386], ["O", 0.328, 0.1494, 0.7093], ["O", 0.1592, 0.2747, 0.8549], ["Y", 0.6727, 0.6676, 0.7345], ["O", 0.9677, 0.7966, 0.7522], ["O", 0.6206, 0.0943, 0.8574], ["O", 0.1836, 0.8381, 0.6496], ["Al", 0.0215, 0.3552, 0.7409], ["O", 0.8499, 0.1615, 0.6546], ["Al", 0.0187, 0.2596, 0.6759], ["O", 0.6153, 0.2263, 0.7732], ["Y", 0.0182, 0.3303, 0.9291], ["O", 0.9913, 0.6292, 0.8223], ["Y", 0.3408, 0.7003, 0.734], ["Y", 0.6152, 0.4356, 0.9332], ["Al", 0.5438, 0.8471, 0.9424], ["O", 0.7791, 0.5795, 0.8997], ["O", 0.4758, 0.4983, 0.9617], ["O", 0.6689, 0.8358, 0.9646], ["Y", 0.7436, 0.3966, 0.7387], ["O", 0.8084, 0.6307, 0.9626], ["O", 0.8647, 0.0508, 0.8699], ["Al", 0.3089, 0.8143, 0.67], ["O", 0.0125, 0.0128, 0.964], ["O", 0.0899, 0.1734, 0.7001], ["Y", 0.6213, 0.614, 0.8686], ["O", 0.3643, 0.6873, 0.9634], ["O", 0.9481, 0.4295, 0.7679], ["O", 0.3277, 0.1767, 0.9628], ["O", 0.126, 0.1969, 0.9151], ["O", 0.841, 0.6885, 0.652], ["Al", 0.6088, 0.8547, 0.7752], ["Al", 0.2465, 0.2413, 0.8857], ["O", 0.388, 0.1693, 0.8245], ["Y", 0.3104, 0.3212, 0.7382], ["O", 0.1608, 0.3396, 0.6509], ["O", 0.2064, 0.5427, 0.8068], ["O", 0.1726, 0.3284, 0.965], ["O", 0.515, 0.9928, 0.9637], ["O", 0.0137, 0.997, 0.6522], ["Al", 0.3682, 0.5441, 0.803], ["O", 0.769, 0.8511, 0.7703], ["Al", 0.0314, 0.5041, 0.8042], ["O", 0.4203, 0.8952, 0.701], ["Al", 0.0755, 0.768, 0.7254], ["O", 0.473, 0.672, 0.7741], ["O", 0.4892, 0.9838, 0.6505], ["Al", 0.1792, 0.0799, 0.6817], ["O", 0.6406, 0.0044, 0.9184], ["Y", 0.1636, 0.8702, 0.8564], ["O", 0.0026, 0.5017, 0.9602], ["O", 0.438, 0.3742, 0.8935], ["Al", 0.9097, 0.8379, 0.6755], ["Al", 0.1661, 0.1621, 0.9504], ["O", 0.3154, 0.1616, 0.6517], ["O", 0.4978, 0.5039, 0.6521], ["Y", 0.516, 0.305, 0.6798], ["Y", 0.9669, 0.0001, 0.7398], ["O", 0.5574, 0.4292, 0.7227], ["O", 0.3361, 0.8326, 0.8462], ["O", 0.9992, 0.4999, 0.65], ["O", 0.0717, 0.8997, 0.6988], ["Y", 0.9957, 0.681, 0.9339], ["O", 0.3707, 0.3885, 0.7887], ["O", 0.822, 0.1842, 0.9616], ["O", 0.7729, 0.7695, 0.8367], ["O", 0.3482, 0.6787, 0.6514], ["Y", 0.793, 0.1782, 0.791], ["Y", 0.8795, 0.4892, 0.8657], ["O", 0.5723, 0.9325, 0.7446], ["O", 0.0793, 0.6831, 0.8867], ["O", 0.6232, 0.1988, 0.7088], ["O", 0.9761, 0.3653, 0.7024], ["Y", 0.5573, 0.3599, 0.8023], ["Al", 0.496, 0.6566, 0.6676], ["O", 0.6523, 0.3023, 0.9655], ["O", 0.2296, 0.499, 0.9127], ["O", 0.4319, 0.5665, 0.8405]]}, "definitions": "The barrier for holes is the channel's valence edge less the insulator's, and that for electrons is the insulator's conduction edge less the channel's. By our own rule, the glass's valence edge passes over one filled level for every 20 anions, which in oxides usually puts it 0.2 to 0.7 eV under the highest, and with nitrogen can put it further. Its conduction edge passes over up to as many empty levels that are spread over fewer than ten atoms.", "run_times": ["r²SCAN and HSE06 on the channel's crystal (8 atoms): 8 s on 16 vCPUs (Intel Xeon).", "melt, quench and vibrations of the glass with PET-MAD, 6 runs (110 atoms): 1,494 to 2,301 s each on 4 vCPUs (AMD EPYC).", "r²SCAN relaxation of the glass in the DFT code, 6 runs (110 atoms): 90 to 662 s each on 16 vCPUs (AMD EPYC, Intel Xeon).", "levels of the glass in the DFT code, once with HSE06 and twice with dielectric-dependent PBE0, 6 runs (110 atoms): 173 to 328 s each on 16 vCPUs (AMD EPYC, Intel Xeon).", "melt and quench of the insulator on the channel with PET-MAD, 10 runs (280 atoms): 1,130 to 1,272 s each on 16 vCPUs (AMD EPYC).", "r²SCAN relaxation of the stack in the DFT code, 10 runs (376 atoms): 143 to 517 s each on 16 vCPUs (AMD EPYC, Intel Xeon)."]}